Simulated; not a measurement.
{"formula": "Zr2NiPdCu2Al2", "space_group": "P-4m2", "property": "optical response and colour of a metal", "method": {"name": "r²SCAN", "program": "our DFT code", "known_error": "In our tests on 21 metals, its reflectance near 633 nm missed the measured one by 4 percentage points in the median, but by 19 to 28 in copper, TiN and AuAl₂, and in an earlier test by 38 in VN."}, "notes": ["The spectrum is that of independent particles, without local fields or spin–orbit coupling. The free electrons' damping isn't calculated, but taken as 0.1 eV. The transitions between bands are smeared by 0.1 eV, and their lifetimes, which would smooth peaks and dips, are left out.", "A reflectance is a flat surface's at normal incidence, and the colour is that of its mirror reflection in daylight. They and ε are means over polarisations. The film is free-standing and has that mean ε, and the sunlight is AM1.5G. The sphere is far smaller than the wavelength, and a value for a range is a mean over photon energy. The dip is the lowest clear local minimum from 390 to 750 nm, and its place is only rough.", "r²SCAN puts the filled d bands of Cu too high, so any transitions from them begin too low, in a true metal by some tenths of an eV.", "The lowest plasmon is taken as the first energy at which ε₁ rises through zero with an ε₂ under 2, or under 5 if that zero is sharp. The strongest peak of energy loss can lie far higher. Over 8 eV ε₁ often grazes zero, so the plasmon can be many eV wide, and another zero could have counted. Its energy hasn't been tested against measurement."], "structure": {"cell": {"a": 4.39, "c": 6.283}, "sites": [["Zr", "2g", 0, 0.5, 0.237], ["Ni", "1a", 0, 0, 0], ["Pd", "1c", 0.5, 0.5, 0.5], ["Cu", "1b", 0.5, 0.5, 0], ["Cu", "1d", 0, 0, 0.5], ["Al", "2g", 0, 0.5, 0.754]], "relaxed_in": "r²SCAN", "starting_structure": "a calculated one from the Open Quantum Materials Database"}, "values": {"unscreened_plasma_energy_of_free_electrons_eV": 3.52, "least_unscreened_plasma_energy_over_polarisations_eV": 3.45, "polarisation_of_plasmon_and_onset": "none, as they are those of the mean ε", "lowest_plasmon_eV": 15.08, "interband_onset_eV": null, "reflectance_percent": {"450 nm": 43, "550 nm": 40, "633 nm": 45, "650 nm": 48}, "permittivity_at_633_nm": {"ε1": 0.96, "ε2": 13}, "dip_in_reflectance": {"wavelength_nm": 560, "reflectance_percent": 39}, "interband_ε2": {"0.5 eV": 13, "0.75 eV": 43, "1 eV": 38, "1.25 eV": 28, "1.5 eV": 22, "2 eV": 12, "3 eV": 12, "5 eV": 12}, "colour_CIELAB": {"L*": 70, "a*": 2, "b*": -2, "C*": 3}, "sunlight_absorbed_by_an_opaque_piece_percent": 48, "daylight_through_a_10_nm_film_percent": 34, "width_of_hyperbolic_range_eV": 0.0, "absorption_of_a_small_sphere_in_water_um2_per_um3": {"400 to 700 nm": 14, "700 to 1350 nm": 5.8}, "mean_interband_ε2_from_800_to_2500_nm": 32}, "ground_state": {"method": "r²SCAN", "program": "our DFT code", "energy_above_hull_meV_per_atom": 20, "magnetic_order": "none"}, "repeats": [{"of": "a metal's optical spectrum", "report": ["Where the record gives no value, any figure that this repeat has for it isn't a value either.", "Optical spectrum by independent particles, in VASP with r²SCAN, on the structure that r²SCAN relaxed in our DFT code, without local fields or spin–orbit coupling. It takes from our DFT code what the highest bands add to ε₁. The free electrons' damping isn't calculated, but taken as 0.1 eV. VASP smears the transitions by 0.23 eV, against 0.1 in our DFT code, so more of the lowest ones' absorption can show at 0.5 eV.", "The free electrons' plasma energy is 3.53 eV (3.6 across c and 3.4 along c). The mean ε₁ first rises through zero at 0.52 eV, but with an ε₂ of 32 that is too damped to count as a plasmon. The lowest zero that is sharp, or has little loss, is the plasmon at 15.09 eV.", "The transitions between bands give a mean ε₂ of 22 at 0.5 eV, 36 at 1 eV, 13 at 2 eV, 13 at 3 eV and 12 at 5 eV. Up to 8 eV, it has a peak of 39 at 0.9 eV. It is already over 1 at 0.3 eV, the lowest energy that is looked at, so no onset is given. A clear window, in which it stays under 1 just above the plasmon, is looked for only where the plasmon lies under 5 eV.", "At 633 nm (1.96 eV) the mean ε is 1.6 + 14i, which carries no surface plasmon at this wavelength, so that the quality −ε₁/ε₂ counts as 0, and a flat surface reflects 46%, as a mean over polarisations.", "It reflects 42% at 450 nm, 41% at 550 nm and 47% at 650 nm, with a dip to 41% at 558 nm. In daylight that is a lightness L* of 71, with a* = 2 (red is positive and green negative) and b* = −1 (yellow is positive and blue negative), for a chroma of 2.", "An opaque piece absorbs 49% of sunlight (AM1.5G), and a free film 10 nm thick, with its ε averaged over directions, would pass 33% of daylight.", "A sphere of it in water, far smaller than the wavelength, has a cross-section for absorption, in μm² for each μm³, of 14 from 400 to 700 nm and 5.8 from 700 to 1350 nm, as means over photon energy. It has no strong, clear peak between 0.5 and 5 eV, but rises to 45 by 5 eV. The sphere's plasmon needs ε₁ near −3.5 and a small ε₂.", "From 800 to 2500 nm the transitions between bands give a mean ε₂ of 31. Within that range their ε₂ is 22 at 0.5 eV, 37 at 0.75 eV, 36 at 1 eV, 29 at 1.25 eV and 22 at 1.5 eV.", "From 1.21 eV to 1.77 eV, ε₁ is negative for one polarisation and positive for another, and that is the widest of several such stretches. But to count as hyperbolic it has to be larger in size than ε₂ in both, and no such range is 0.05 eV wide. Within that stretch it comes nearest at 1.29 eV, where ε is −1.1 + 29i across c and 1.0 + 27i along c.", "These values are from the mean of the spectra on several k-meshes, whose plasma energies are 3.5, 3.5 and 3.6 eV."]}], "notes_on_the_results": {"notes": ["The free electrons' plasma energy is 3.52 eV (3.6 across c and 3.4 along c). The mean ε₁ first rises through zero at 0.48 eV, but with an ε₂ of 22 that is too damped to count as a plasmon. The lowest zero that is sharp, or has little loss, is the plasmon at 15.08 eV.", "Up to 8 eV, the mean ε₂ of the transitions between bands has local peaks of 44 at 0.8 eV and 16 at 3.7 eV. It is already over 1 at 0.3 eV, the lowest energy that is looked at, so no onset is given. A clear window, in which it stays under 1 just above the plasmon, is looked for only where the plasmon lies under 5 eV.", "At 633 nm, depending on the polarisation, it reflects 44% across c and 47% along c, a contrast of 3 points.", "Between 0.5 and 5 eV, a small sphere of it in water absorbs with its most prominent peak at 2.00 eV, where its cross-section for each volume is 15 μm² per μm³ and ε is 1.9 + 12i for the polarisation that absorbs most. By 5 eV that cross-section has risen further, to 45. The sphere's plasmon needs ε₁ near −3.5 and a small ε₂.", "From 1.13 eV to 1.79 eV, ε₁ is negative for one polarisation and positive for another, and that is the widest of several such stretches. But to count as hyperbolic it has to be larger in size than ε₂ in both, and no such range is 0.05 eV wide. Within that stretch it comes nearest at 1.36 eV, where ε is −2.1 + 26i across c and 1.9 + 26i along c."]}, "run_times": {"this_property": ["Our DFT code, r²SCAN single point with independent-particle optics (8 atoms, 490 k-points, 245-point k-mesh for the optics, 112 bands, k·p interpolation between the k-points): 60 s on 4 vCPUs (AMD EPYC)."]}}